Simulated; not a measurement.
{"property": "capture of carriers at a defect's level", "host": "Hf₀.₅Zr₀.₅O₂ in hafnia's polar orthorhombic form, with Hf and Zr in alternate (001) planes", "formula": "HfZrO4", "space_group": "Pc", "defect": "La on a site of Zr next to Ta on a site of Hf", "symbol": "La_Zr–Ta_Hf", "level": "(+2/+1)", "series": ["Capture at the levels of La_Zr–Ta_Hf in Hf₀.₅Zr₀.₅O₂ in hafnia's polar orthorhombic form, with Hf and Zr in alternate (001) planes", "Capture at the (+2/+1) level of La_Zr in Hf₀.₅Zr₀.₅O₂ in hafnia's polar orthorhombic form, with Hf and Zr in alternate (001) planes, alone and with a neighbouring defect", "Capture at the (+2/+1) level of Ta_Hf in Hf₀.₅Zr₀.₅O₂ in hafnia's polar orthorhombic form, with Hf and Zr in alternate (001) planes, alone and with a neighbouring defect"], "method": "Every value is calculated by DFT, and not measured, in our plane-wave PAW DFT code. Each is under its method's name: the screened hybrid HSE06; DD-r²SCAN, which is r²SCAN with a share of 1/ε∞ = 0.205 of unscreened exact exchange; the middle-range hybrid HISS; or plain r²SCAN, whose gap is too narrow. The cell has 144 sites, on r²SCAN's lattice, with one mean-value k-point and smooth cutoffs centred on 510 eV (HSE06 and HISS) and 540 eV (DD-r²SCAN and r²SCAN). Each charge's start came from a search of many sites, shapes and spins in r²SCAN and HSE06, on an earlier build. HSE06 relaxed those starts. To find two states that a downhill path joins, one charge's structure is then given the other charge and relaxed. Each method relaxed both states at those spins, and followed each along the line through the minima, with closed shells kept unpolarised. Lower electronic states were searched for at both minima's structures, and not at the other points. The points take a looser SCF tolerance than the default, which moved a test's energy by under 0.2 meV. Where the carrier leaves its orbital on the defect, the difference of the two curves is extended as a straight line. Levels have Kumagai and Oba's correction (Phys. Rev. B 89, 195205), and count from that method's own band edges. The ions beyond the cell are added, as a second vibration that a point charge displaces, to the relaxation energies, Huang–Rhys factors, light, barriers and cross-sections. Cross-sections follow Alkauskas, Yan and Van de Walle (Phys. Rev. B 90, 075202), on each method's anharmonic curves. All take HSE06's electron–phonon coupling with the bands within 26 meV of the edge, uncorrected for the cell's charge, and a point charge's Sommerfeld factor at HSE06's harmonic mean mass. That analysis is by our own code. There is no spin–orbit coupling, dispersion term, vibrational entropy or narrowing of the gap by vibrations.", "lab_check": {"result": "This kind missed most of the marks that were set before it was compared with measurements. Only its levels passed. The figures are HSE06's, mostly for Si, Ge and GaN, and no gate oxide or silicon nitride was checked.", "levels": "Passed in HSE06 and DD-r²SCAN, and missed in the other two. 55 of 57 were found, and missed by 0.13 eV on average (10% of the gap), and by up to 0.67. DD-r²SCAN's missed by 0.13, HISS's by 0.18 and r²SCAN's by 0.28. Differences within a host missed by 0.14 eV, which is 90% of their mean size, though those over 0.2 eV had the right sign in 93% of pairs. The only three in oxides (Ga₂O₃ and ZnO) were all about 0.4 eV too shallow (34 to 71% of their depth). HSE06's gaps of GaN and AlN are 8% too narrow, and the other hybrids' 5 to 16% too wide. Oxides' gaps may be further off.", "relaxation_energies": "Missed. 20 were too large by 0.17 eV on average (53% of the measured mean), as an offset and not a factor, and the other hybrids' were larger still. In GaN about 0.07 eV of that comes from how the measured ones are defined. Changes within a host were good to 28%, and those over 0.1 eV had the right sign in 96% of pairs. Ten phonon energies were 37% too low, largely as they leave out the ions beyond the cell.", "light": "Missed. All 16 energies were too low, by 0.45 eV on average (17%; DD-r²SCAN's missed by 12% and HISS's by 11%) and by up to 1.3 in ZnO, though changes over 0.2 eV within a host all had the right sign. Ten widths in GaN were within 11% on average, but their order was unreliable.", "cross_sections": "Missed badly. 30 of 44 got a value. The 16 that release under three times their relaxation energy were off by a median factor of 10, and by up to 10⁵. The other 14 were off by a median factor of about 6,000, and by up to 10¹⁰ or more, nearly all too low, as were all 7 at attractive centres.", "barriers": "Missed. The cross-sections' own had a value for only 11, which missed by 0.02 eV on average, or as much as their size. Of the 16 classical barriers on the curves, 8 were under 0.1 eV, and the rest were 0.12 to 2.3 eV. So a high barrier or a small cross-section here doesn't show that the real capture is slow."}, "known_error": "A random sample, of 69 levels of 25 defects, was repeated in HSE06 in a cell about twice as large, at one k-point. In gaps over 2 eV the levels moved by 0.3% of the gap on average, the relaxation energies by 1.5% of their mean and the barriers by 5% of theirs. In narrower gaps those were 1.3%, 7% and 27%, the last mostly in a few cases. Cross-sections typically moved under twofold, but at worst by over 10⁵ (in Ge). By the later, fuller set of those repeats, about one in nine distances between the minima, and one in seven Huang–Rhys factors, moved by 10% or more. Searching 26 crossings in all coordinates changed their barriers by about 20% of their mean, and lowered 5 by over 0.1 eV. In a small cell, VASP's HSE06 repeated 172 sums of the two relaxation energies to 0.3% of their mean in the wider gaps, and to 0.5% in the narrower. In one more it ended in another electronic state, and was 55% higher. A barrier that rests on an extended curve is rough. Searching 61 defects again, with three times the random moves, found a lower state at 7 of their 183 stable charges (4%).", "definitions": "Q is the mass-weighted distance along the straight line from the higher charge's minimum (x = 0) to the lower's (x = 1). A charge's relaxation energy is its energy at the other's structure above its own minimum. Its phonon energy is from the cell's curvature along Q about that minimum, and its Huang–Rhys factor counts the phonons in its relaxation. A barrier on the curves is the least classical energy at which the two states meet, with the carrier at its band's edge. Tunnelling or a crossing off the line can make a real activation energy far lower, and a repulsive centre's field adds to it. Marcus's is (released − λ)²/4λ, for the mean relaxation energy λ, where the two are within twofold. A capture is inverted if it releases more than the final charge's relaxation energy. Light's energies are vertical ones, between the level and that band's edge. They're given where they lie in the gap and both charges keep the carrier on the defect, and don't show that it glows. A width is at half height, for a Gaussian. It takes one vibration along the line for all those in the cell, and so is narrower than they would give wherever soft and stiff ones both take part. A cross-section is for direct capture by many phonons alone, into one final structure, and is the coefficient over √(3kT/m), with the density-of-states mass. It leaves out capture through excited or hydrogen-like states, other vibrations, Auger capture and light, so a real one can be far larger. The carrier is taken to be in its band, though many oxides trap holes by themselves. A host's atom between the sites, with an empty site beside it, has sometimes just swung aside by about 1 Å, with its bonds whole. A small v is a vacancy.", "notes_with_values_in_HSE06_unless_they_name_another_method": ["In this host HSE06 traps a hole with no defect, about 0.35 eV from its band's edge. So a defect binds one only by as much as its level is deeper than that.", "Some of these results are doubtful; see the notes after them."], "band_gap_eV": {"HSE06": 5.62, "DD-r²SCAN": 6.33, "HISS": 6.49, "r²SCAN": 4.47}, "level_above_valence_band_eV": {"HSE06": 0.43, "DD-r²SCAN": 0.79, "HISS": 0.87, "r²SCAN": -0.18}, "distance_between_the_minima_u½Å": {"HSE06": 2.94, "DD-r²SCAN": 3.02, "HISS": 3.12, "r²SCAN": 2.51}, "longest_move_of_an_atom_Å": {"HSE06": 0.22, "DD-r²SCAN": 0.19, "HISS": 0.17, "r²SCAN": 0.18}, "part_of_each_relaxation_energy_from_ions_beyond_the_cell_eV": 0.29, "states": [{"charge": 2, "net_spin_μB": 2, "structure_in_HSE06": "One La lies on a 7-fold site of Zr, with 8 O at 2.29 to 2.94 Å. One Ta lies on a 7-fold site of Hf, with 7 O at 1.92 to 2.25 Å. Those two atoms are 3.50 Å apart.", "relaxation_is_a_rough_one_from_an_extended_curve_in": "HSE06, DD-r²SCAN and r²SCAN", "relaxation_energy_eV": {"HSE06": 1.05, "DD-r²SCAN": 1.15, "HISS": 1.3, "r²SCAN": 0.71}, "phonon_energy_meV": {"HSE06": 29, "DD-r²SCAN": 29, "HISS": 30, "r²SCAN": 25}, "Huang_Rhys_factor": {"HSE06": 29.0, "DD-r²SCAN": 33.0, "HISS": 37.0, "r²SCAN": 21.0}}, {"charge": 1, "net_spin_μB": 1, "structure_in_HSE06": "One La lies on a 7-fold site of Zr, with 8 O at 2.29 to 2.88 Å. One Ta lies on a 7-fold site of Hf, with 7 O at 1.93 to 2.24 Å. Those two atoms are 3.52 Å apart.", "relaxation_energy_eV": {"HSE06": 1.39, "DD-r²SCAN": 1.38, "HISS": 1.46, "r²SCAN": 0.91}, "phonon_energy_meV": {"HSE06": 32, "DD-r²SCAN": 32, "HISS": 33, "r²SCAN": 32}, "Huang_Rhys_factor": {"HSE06": 38.0, "DD-r²SCAN": 37.0, "HISS": 39.0, "r²SCAN": 23.0}}], "electron_capture": {"reaction": "La_Zr–Ta_Hf(+2) + e⁻ → La_Zr–Ta_Hf(+1)", "centre": "attractive", "energy_released_eV": {"HSE06": 5.19, "DD-r²SCAN": 5.54, "HISS": 5.62, "r²SCAN": 4.64}, "barrier_rests_on_an_extended_curve_in": "HSE06, DD-r²SCAN, HISS and r²SCAN", "barrier_on_the_curves_eV": {"DD-r²SCAN": "over 2.5", "HISS": "over 2.5", "r²SCAN": "over 2.5"}, "Marcus's_barrier_eV": {"HSE06": "over 2.5", "DD-r²SCAN": "over 2.5", "HISS": "over 2.5", "r²SCAN": "over 2.5"}, "emitted_light_eV": {"HSE06": 3.8, "DD-r²SCAN": 4.16, "HISS": 4.16, "r²SCAN": 3.74}, "its_width_at_0_K_eV": {"HSE06": 0.6, "DD-r²SCAN": 0.58, "HISS": 0.58, "r²SCAN": 0.44}, "doubts_on_the_cross_section": "In HSE06 the capture releases over three times its relaxation energy, where one vibration gives far too little, and other routes usually take over. An attractive centre often captures much faster through its hydrogen-like states.", "direct_multiphonon_cross_section_at_300_K_cm²": {"HSE06": "under 1e-24", "DD-r²SCAN": "under 1e-24", "HISS": "under 1e-24", "r²SCAN": "under 1e-24"}, "in_HSE06": {"coupling_eV_per_u½Å": 0.0079, "coupling_taken_at": "La_Zr–Ta_Hf(+2)", "Sommerfeld_factor_at_300_K": 18.0}}, "hole_capture": {"reaction": "La_Zr–Ta_Hf(+1) + h⁺ → La_Zr–Ta_Hf(+2)", "centre": "repulsive", "energy_released_eV": {"HSE06": 0.43, "DD-r²SCAN": 0.79, "HISS": 0.87, "r²SCAN": -0.18}, "barrier_rests_on_an_extended_curve_in": "DD-r²SCAN and r²SCAN", "barrier_on_the_curves_eV": {"DD-r²SCAN": 0.03, "HISS": 0.04}, "Marcus's_barrier_eV": {"HSE06": 0.13, "DD-r²SCAN": 0.04, "HISS": 0.05, "r²SCAN": 0.3}, "absorbed_light_that_frees_the_carrier_eV": {"HSE06": 1.82, "DD-r²SCAN": 2.17, "HISS": 2.33, "r²SCAN": 0.73}, "direct_multiphonon_cross_section_at_300_K_cm²": {"HSE06": 7e-18, "DD-r²SCAN": 1.4e-16, "HISS": 1e-16, "r²SCAN": 2e-21}, "its_range_among_the_hybrids_in_decades": 1.3, "in_HSE06": {"coupling_eV_per_u½Å": 0.031, "coupling_taken_at": "La_Zr–Ta_Hf(+2)", "Sommerfeld_factor_at_300_K": 0.016, "coefficient_at_300_K_cm³_per_s": 5.2e-11, "cross_section_cm²": {"150 K": 4.5e-19, "450 K": 2.7e-17}, "its_activation_energy_near_300_K_eV": 0.1}}, "agreement_between_methods": {"the_level_lies": {"in the gap's lower half": "HSE06, DD-r²SCAN and HISS", "outside the gap": "r²SCAN"}, "the_lower_barrier_on_the_curves_is": {"the hole's": "HSE06, DD-r²SCAN, HISS and r²SCAN"}, "the_electron's_capture_is": {"inverted": "HSE06, DD-r²SCAN, HISS and r²SCAN"}, "the_hole's_capture_is": {"not inverted": "HSE06, DD-r²SCAN, HISS and r²SCAN"}, "range_of_λ_among_the_hybrids_as_percent_of_its_mean": 12}, "atoms_in_HSE06": {"orbital_that_takes_the_carrier": "By Löwdin's projections at x = 0.5 and one k-point, which can make like atoms differ, it has 51% on O14 (mostly p), 24% on O12 (mostly p) and 5% on O17 (mostly p), and 12% on the half of the atoms that is furthest from the defect.", "bonds_and_near_distances_that_change_most_Å_from_+2_to_+1": ["O12–O14 2.33 → 2.66", "O12–La1 2.497 → 2.362", "Hf1–O14 2.256 → 2.131", "O14–Zr2 2.155 → 2.032", "Zr2–O16 2.145 → 2.241", "O13–La1 3.371 → 3.452", "O15–Zr1 2.142 → 2.218"], "columns": "atom | place at x = 0, in Å from the defect's middle | move to x = 1, in Å | moments at x = 0 and 1, in μB | Bader charges likewise", "nearest_atoms": ["La1 | 1.19 -0.05 -1.28 | 0.05 -0.01 0.01 | 0.07 0.05 | 2.21 2.21", "Ta1 | -1.19 0.05 1.28 | 0.00 0.01 -0.01 | 0.00 0.00 | 3.11 3.10", "O1 | -2.06 -1.52 0.60 | 0.00 0.02 -0.03 | 0.00 0.00 | -1.32 -1.32", "O2 | 0.45 -0.96 0.81 | 0.00 0.01 0.02 | 0.00 0.00 | -1.33 -1.33", "O3 | -0.25 1.37 0.07 | 0.01 0.01 0.00 | 0.01 0.01 | -1.33 -1.33", "O4 | -2.50 1.04 2.48 | -0.01 0.00 -0.01 | 0.00 0.00 | -1.36 -1.36", "O5 | -0.75 -0.85 3.08 | -0.01 0.00 0.00 | 0.00 0.00 | -1.33 -1.34", "O6 | 0.08 1.42 2.51 | -0.02 0.00 0.00 | 0.00 0.00 | -1.37 -1.37", "O7 | -2.77 1.04 0.01 | 0.01 -0.01 -0.01 | 0.00 0.00 | -1.36 -1.37", "O8 | 2.58 1.19 0.04 | 0.02 0.02 0.02 | 0.01 0.00 | -1.37 -1.38", "O9 | 1.99 -2.07 -2.07 | 0.03 -0.01 -0.02 | 0.50 0.49 | -1.04 -1.04", "O10 | -0.05 1.50 -2.62 | 0.03 0.02 0.01 | 0.00 0.00 | -1.39 -1.39", "O11 | 2.79 1.16 -2.64 | 0.02 0.02 0.00 | 0.00 0.00 | -1.38 -1.38", "O12 | -0.97 -1.01 -2.09 | 0.22 -0.01 -0.03 | 0.29 0.00 | -1.18 -1.35", "O13 | 0.55 -0.93 -4.47 | 0.02 -0.02 -0.07 | 0.01 0.00 | -1.37 -1.37", "Zr1 | -1.50 -2.77 -1.30 | -0.04 0.12 -0.05 | -0.01 0.00 | 2.72 2.73", "Zr2 | -4.20 0.18 -1.27 | 0.04 -0.12 -0.03 | 0.00 0.00 | 2.75 2.75", "O14 | -3.22 -1.59 -2.02 | -0.11 -0.07 0.01 | 0.60 0.00 | -0.98 -1.36", "O15 | -2.78 -3.93 -0.03 | 0.00 0.00 0.01 | 0.00 0.00 | -1.39 -1.39", "O16 | -5.40 1.44 -0.03 | 0.00 -0.02 -0.01 | 0.00 0.00 | -1.38 -1.39", "O17 | -5.85 -0.93 -2.03 | -0.09 0.01 0.01 | 0.04 0.00 | -1.35 -1.37", "Hf1 | -3.82 -2.66 -3.92 | 0.00 0.04 0.07 | 0.01 0.00 | 2.78 2.78"]}, "curves_in_HSE06": {"columns": "x | Q in u½Å | the cell's energy in eV above its own minimum, of La_Zr–Ta_Hf(+2) | of La_Zr–Ta_Hf(+1). Brackets mark a point that the curve leaves out, as one charge's electrons are changing their state there or before it, and a dash one that wasn't obtained.", "points": ["-1.56 | -4.60 | 2.626 | –", "-1.18 | -3.47 | 1.420 | –", "-0.79 | -2.33 | 0.616 | –", "-0.41 | -1.19 | 0.154 | (1.462)", "0.00 | 0.00 | 0.000 | 1.104", "0.25 | 0.74 | 0.054 | 0.618", "0.50 | 1.47 | 0.208 | 0.273", "0.75 | 2.21 | 0.439 | 0.068", "1.00 | 2.94 | (0.613) | 0.000", "1.36 | 3.99 | (0.748) | 0.139", "1.74 | 5.13 | (1.185) | 0.601", "2.13 | 6.28 | (1.956) | 1.403", "2.54 | 7.47 | – | 2.605"]}, "host_crystal": {"primitive_cell_Å": ["0.0000 5.0511 0.0000", "-0.0077 0.0000 5.0781", "5.2654 0.0000 -0.0080"], "supercell_matrix": [[-2, 1, -1], [1, -2, -1], [-1, -2, 1]], "nearest_image_Å": 12.5, "means_over_directions_in_r²SCAN": {"optical_permittivity": 4.88, "static_permittivity": 23.6, "mean_longitudinal_optical_phonon_meV": 83}, "masses_of_one_band_and_valley_in_HSE06": {"electron": {"density_of_states": 1.8, "harmonic_mean": 1.8}, "hole": {"density_of_states": 2.5, "harmonic_mean": 1.7}}}, "notes_on_the_results": {"notes_with_values_in_HSE06_unless_they_name_another_method": ["The search for starts, in HSE06 or r²SCAN, met a state well under its own lowest La_Zr–Ta_Hf(+2), at this charge or another, in which the host had rearranged further or another defect had formed. That state wasn't taken as a start.", "The search for starts, in HSE06 or r²SCAN, met a state well under its own lowest La_Zr–Ta_Hf(+1), at this charge or another, in which the host had rearranged further or another defect had formed. That state wasn't taken as a start.", "In r²SCAN the level lies outside the gap, so one of the two charges would give up its carrier to a band.", "With no defect, this host traps two holes in HSE06 as an O–O bond, and this level is little deeper than that, if at all. "]}, "run_times": ["HSE06 relaxation and search for lower electronic states in our DFT code, 3 runs (144 atoms): 37 to 41 s each on one H100.", "HSE06 in our DFT code: both charges' relaxations, the points of both curves, and the searches for lower electronic states (144 atoms): 263 s on one H100.", "HSE06 relaxation of the perfect supercell, and band edges in the primitive cell, in our DFT code (144 atoms): 24 s on one H200.", "HSE06 electron–phonon couplings with the band edges in our DFT code (144 atoms): 109 s on one H100.", "DD-r²SCAN in our DFT code: both charges' relaxations, the points of both curves, and the searches for lower electronic states (144 atoms): 347 s on one H100.", "DD-r²SCAN relaxation of the perfect supercell, and band edges in the primitive cell, in our DFT code (144 atoms): 24 s on one H200.", "HISS in our DFT code: both charges' relaxations, the points of both curves, and the searches for lower electronic states (144 atoms): 362 s on one H100.", "HISS relaxation of the perfect supercell, and band edges in the primitive cell, in our DFT code (144 atoms): 34 s on one H200.", "r²SCAN in our DFT code: both charges' relaxations, the points of both curves, and the searches for lower electronic states (144 atoms): 2,251 s on 32 vCPUs (AMD EPYC 9755).", "r²SCAN relaxation of the perfect supercell, and band edges in the primitive cell, in our DFT code (144 atoms): 17 s on 32 vCPUs (AMD EPYC)."]}